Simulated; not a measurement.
{"material": "amorphous La₃₄Nb₃₃Ti₃₃ oxide", "family": "optical oxide films and glasses", "design": {"base": "Ti", "second": "Nb", "second_percent": 33, "third": "La", "third_percent": 34, "fourth": null, "fourth_percent": 0}, "nominal_atomic_percent": {"La": 11.35, "Nb": 11.02, "O": 66.61, "Ti": 11.02}, "method": "One cell of this glass, which learned potentials quenched from the melt and DFT then relaxed. One cell's values scatter about the glass's. Springs kept the hot anions from pairing. So fast a quench leaves more disorder than a real glass has, and the composition may really crystallise or unmix. VASP then calculated the cells in r²SCAN+rVV10 at one k-point, without spin. A cell counts as relaxed if no force is over 0.15 eV/Å. A learned potential proposes how the ions follow a strain or a field, and directions in which it slides are pinned. That can leave one cell's modulus a fifth too high. The moduli are Voigt's averages, an upper bound. Neighbours are counted within 1.32 times the cation's usual distance to its three nearest anions, and their means are over the cations. The mean bond length averages each kind of bond's median. The formation energy is from the elements' crystals and molecules, whose runs had their own cutoff and k-meshes, with no correction. The electrons' responses are plain r²SCAN's. The spectrum is of independent electrons on a finer mesh, with the empty bands raised by HSE06's shift. Tauc's line is fitted where α is 30,000 to 200,000 per cm, and no gap is given where it ends well below the cells' lowest transitions. The index is at 633 nm, from ε∞ in a finite field, with that spectrum's dispersion.", "check_against_measurements": {"summary": "Against measurements on dense films and bulk glasses of oxides and oxynitrides, this method's mean error, and its root-mean-square error in a change, were: density 1% low and 5% (45 cases); Young's modulus 18% low and 21% (29 cases); index 1% high and 3% (34 cases); dielectric constant κ 3% low and 37% (76 cases); Tauc gap 13% low and 23% (31 cases, and 1 with no value). Over amorphous materials of all sorts, they were 1% high and 2% for 50 bond lengths, and 1% high and 13% for 53 coordination numbers. No formation energy or thermal conductivity was compared.", "properties": {"density": {"bar": "met", "least_change_taken_as_resolved": "12%"}, "Young's modulus": {"bar": "missed, with an error in a change of 21% (23% among films), against a bar of 11% and 64% for predicting no change", "least_change_taken_as_resolved": "26%"}, "refractive index": {"bar": "missed, with an error in a change of 4.1% among films, against a bar of 3.5% and 19% for predicting no change", "least_change_taken_as_resolved": "7%"}, "dielectric constant κ": {"bar": "missed, with an error in a change of 37% (45% among films), against a bar of 15% and 90% for predicting no change", "least_change_taken_as_resolved": "57%"}, "Tauc gap": {"bar": "missed, with an error in a change of 23%, against a bar of 9% and 39% for predicting no change", "least_change_taken_as_resolved": "26%"}, "mean bond length": {"bar": "missed, with an error in a change of 2.7% among films, against a bar of 2% and 22% for predicting no change", "least_change_taken_as_resolved": "4%"}, "mean coordination number": {"bar": "missed, with an error in a change of 13% (15% among films), against a bar of 10% and 69% for predicting no change", "least_change_taken_as_resolved": "17%"}}}, "known_limit": "In the comparison with measurements, five of nine films with much La or Zr had a calculated κ of 1.6 to 1.8 times the measured one, though two of LaLuO₃ had a third too little. So a rise in κ that comes from adding either may not be real.", "atoms_in_the_cell": {"La": 11, "Nb": 11, "O": 66, "Ti": 11}, "density_g_per_cm3": 5.02, "youngs_modulus_gpa": 80.851, "mean_coordination": 6.152, "mean_bond_length_angstrom": 2.178, "formation_energy_ev_per_atom": -3.333, "static_dielectric_constant": 25.195, "refractive_index": 2.174, "tauc_gap_ev": 4.239, "bulk_modulus_gpa": 87.826, "shear_modulus_gpa": 30.021, "electronic_dielectric_constant": 4.514, "hse06_gap_between_levels_at_gamma_ev": 4.168, "failures": [], "structure_from_the_learned_potential": {"cubic_cell_side_angstrom": 11.096, "positions_angstrom": {"La": [[10.243, 2.304, 5.05], [4.823, 4.919, 5.671], [8.145, 9.927, 7.1], [10.558, 8.868, 4.093], [2.728, 8.68, 6.145], [6.599, 8.219, 3.831], [3.468, 4.458, 1.489], [1.816, 0.169, 2.02], [10.447, 6.218, 7.227], [2.696, 6.277, 9.187], [9.307, 0.054, 0.844]], "Nb": [[0.787, 8.143, 0.67], [5.595, 1.088, 8.22], [0.066, 9.332, 8.337], [8.477, 5.485, 4.606], [5.402, 0.775, 2.252], [3.399, 8.128, 2.873], [2.775, 1.328, 5.029], [3.667, 10.073, 10.487], [6.86, 3.594, 2.743], [1.109, 5.591, 3.961], [9.547, 6.32, 1.799]], "O": [[3.329, 8.55, 9.594], [8.286, 9.292, 11.087], [4.218, 7.164, 7.397], [6.898, 0.726, 0.942], [1.124, 4.865, 8.003], [8.263, 3.5, 4.188], [8.515, 0.906, 5.736], [8.242, 9.678, 4.664], [7.875, 5.377, 2.636], [0.186, 1.594, 1.122], [6.559, 1.851, 3.591], [3.701, 4.351, 7.865], [10.488, 9.469, 6.549], [8.603, 4.778, 6.406], [6.193, 2.895, 7.474], [6.713, 8.195, 6.507], [9.486, 8.156, 8.656], [5.012, 2.469, 9.95], [6.738, 6.057, 4.858], [6.308, 5.381, 7.791], [5.013, 8.176, 2.029], [10.229, 4.52, 0.588], [2.565, 5.377, 5.468], [1.091, 7.789, 7.944], [4.522, 5.181, 10.344], [2.218, 9.43, 3.702], [2.76, 6.368, 2.869], [2.516, 9.081, 1.091], [9.835, 10.947, 8.811], [6.784, 7.859, 9.312], [9.155, 2.604, 7.565], [1.52, 10.538, 7.832], [3.471, 2.981, 5.578], [1.688, 4.09, 3.044], [1.072, 1.06, 4.222], [9.322, 7.018, 5.286], [9.325, 2.345, 10.521], [4.222, 10.912, 1.151], [11.046, 9.74, 1.83], [7.076, 3.815, 9.714], [10.142, 7.316, 0.181], [7.2, 1.168, 9.351], [1.784, 6.671, 0.179], [2.386, 0.279, 10.195], [10.227, 5.289, 3.434], [5.316, 4.473, 3.245], [3.693, 1.228, 3.314], [9.197, 0.726, 3.138], [7.639, 3.399, 0.986], [6.178, 10.545, 3.338], [0.323, 4.403, 5.523], [8.806, 7.772, 2.629], [0.932, 7.295, 5.059], [0.488, 2.088, 9.316], [6.11, 0.039, 6.868], [5.334, 2.634, 1.441], [3.651, 1.416, 8.037], [9.115, 4.968, 8.958], [5.078, 10.694, 9.479], [0.291, 7.087, 2.395], [1.368, 2.102, 6.744], [8.085, 6.134, 0.202], [0.434, 9.274, 10.263], [3.36, 10.939, 5.826], [4.29, 7.939, 4.556], [1.896, 3.603, 0.067]], "Ti": [[5.118, 4.139, 9.03], [7.813, 3.926, 7.847], [8.415, 7.829, 10.225], [8.631, 4.507, 10.687], [5.995, 7.247, 7.801], [0.262, 2.992, 0.032], [9.797, 1.65, 8.936], [1.908, 4.005, 6.627], [7.814, 0.352, 4.192], [6.603, 2.219, 10.869], [1.949, 1.103, 8.406]]}}, "structure_relaxed_by_dft": {"cubic_cell_side_angstrom": 11.098, "positions_angstrom": {"La": [[10.238, 2.309, 5.029], [4.817, 4.931, 5.662], [8.168, 9.911, 7.096], [10.537, 8.873, 4.091], [2.722, 8.666, 6.137], [6.598, 8.221, 3.836], [3.472, 4.508, 1.464], [1.809, 0.163, 2.043], [10.456, 6.225, 7.224], [2.694, 6.271, 9.174], [9.296, 0.066, 0.831]], "Nb": [[0.783, 8.138, 0.672], [5.614, 1.084, 8.222], [0.087, 9.345, 8.341], [8.473, 5.484, 4.62], [5.357, 0.792, 2.3], [3.408, 8.145, 2.868], [2.74, 1.329, 5.082], [3.677, 10.062, 10.508], [6.854, 3.605, 2.735], [1.11, 5.601, 3.956], [9.54, 6.307, 1.806]], "O": [[3.337, 8.539, 9.618], [8.305, 9.287, 11.068], [4.209, 7.163, 7.395], [6.887, 0.736, 0.963], [1.119, 4.871, 7.999], [8.254, 3.498, 4.173], [8.543, 0.9, 5.737], [8.241, 9.679, 4.67], [7.86, 5.381, 2.638], [0.177, 1.583, 1.116], [6.555, 1.862, 3.591], [3.702, 4.347, 7.868], [10.506, 9.482, 6.54], [8.625, 4.747, 6.39], [6.213, 2.89, 7.465], [6.707, 8.187, 6.508], [9.511, 8.154, 8.654], [4.999, 2.475, 9.934], [6.735, 6.057, 4.863], [6.309, 5.375, 7.778], [5.018, 8.196, 2.015], [10.225, 4.516, 0.604], [2.561, 5.394, 5.465], [1.107, 7.797, 7.933], [4.524, 5.192, 10.334], [2.207, 9.424, 3.719], [2.762, 6.386, 2.874], [2.514, 9.081, 1.111], [9.851, 10.954, 8.83], [6.808, 7.842, 9.302], [9.152, 2.6, 7.573], [1.518, 10.563, 7.836], [3.466, 2.996, 5.557], [1.678, 4.108, 3.027], [1.054, 1.042, 4.23], [9.302, 7.031, 5.297], [9.351, 2.36, 10.5], [4.217, 10.919, 1.162], [11.039, 9.727, 1.816], [7.079, 3.799, 9.713], [10.154, 7.312, 0.179], [7.186, 1.147, 9.374], [1.803, 6.669, 0.189], [2.396, 0.285, 10.193], [10.212, 5.283, 3.451], [5.3, 4.473, 3.244], [3.685, 1.236, 3.341], [9.183, 0.719, 3.144], [7.64, 3.389, 0.977], [6.146, 10.554, 3.37], [0.331, 4.399, 5.522], [8.799, 7.776, 2.615], [0.906, 7.281, 5.063], [0.522, 2.126, 9.316], [6.144, 0.044, 6.865], [5.318, 2.643, 1.434], [3.667, 1.42, 8.017], [9.105, 4.988, 8.951], [5.057, 10.701, 9.472], [0.288, 7.059, 2.393], [1.391, 2.095, 6.727], [8.097, 6.122, 0.21], [0.462, 9.268, 10.257], [3.365, 10.931, 5.835], [4.301, 7.934, 4.552], [1.905, 3.592, 0.081]], "Ti": [[5.122, 4.141, 9.026], [7.809, 3.918, 7.835], [8.437, 7.814, 10.216], [8.627, 4.497, 10.667], [5.989, 7.243, 7.804], [0.26, 3.0, 0.047], [9.85, 1.661, 8.926], [1.903, 4.011, 6.618], [7.804, 0.356, 4.206], [6.578, 2.208, 10.896], [1.982, 1.112, 8.449]]}}, "run_times": ["melt and quench on the learned potential PET-MAD-S 1.6 (with VASP's single points, to correct its pressure), 6 runs (98 to 99 atoms): 7,803 to 8,325 s each on 4 vCPUs (AMD EPYC).", "r²SCAN+rVV10 relaxation in VASP, 6 runs (98 to 99 atoms): 557 to 2,413 s each on 16 vCPUs (AMD EPYC, Intel Xeon).", "r²SCAN response to a field in VASP, 4 runs (99 atoms): 2,609 to 4,081 s each on 16 vCPUs (AMD EPYC, Intel Xeon).", "r²SCAN+rVV10 force constants in VASP, 4 runs (99 atoms): 1,014 to 1,453 s each on 16 vCPUs (AMD EPYC).", "r²SCAN+rVV10 elastic constants in VASP, 6 runs (98 to 99 atoms): 1,638 to 3,488 s each on 16 vCPUs (AMD EPYC, Intel Xeon).", "HSE06 levels in VASP, 4 runs (99 atoms): 336 to 508 s each on 16 vCPUs (AMD EPYC, Intel Xeon).", "r²SCAN optical spectrum in VASP, 4 runs (99 atoms): 739 to 1,395 s each on 16 vCPUs (AMD EPYC, Intel Xeon)."]}